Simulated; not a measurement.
{"formula": "Ca2Cu2Zn15", "space_group": "R-3m", "property": "vacancy", "of": {"defect": "Cu vacancy", "charge": 0}, "method": {"name": "r²SCAN supercell, relaxed in a fixed cell", "program": "dft", "known_error": "In 25 pure metals the vacancy's energy was 0.3 eV from the measured one on average and up to 1.1 eV off; no alloy or metallic compound was checked, and of magnetic compounds only two oxides, whose O vacancies were 0.3 and 0.9 eV too high."}, "notes": ["It is in a supercell of 76 atoms that repeats every 11.1 Å.", "In the compound the chemical potential of Cu is at most its element's, and wherever it is lower, the vacancy costs less by as much."], "structure": {"cell": {"a": 8.891, "c": 12.903}, "sites": [["Ca", "6c", 0, 0, 0.3384], ["Cu", "6c", 0, 0, 0.0996], ["Zn", "9d", 0.5, 0, 0.5], ["Zn", "18f", 0.2896, 0, 0], ["Zn", "18h", 0.1655, 0.8345, 0.4873]], "relaxed_in": "r²SCAN", "starting_structure": "a calculated one from the Alexandria database"}, "values": {"formation_energy_with_its_atom_put_in_its_element_eV": 0.62, "the_same_with_no_atom_moved_eV": 0.69, "element_as": "fcc Cu (space group Fm-3m)", "change_of_net_moment_muB": 0.0}, "ground_state": {"method": "r²SCAN", "program": "dft", "energy_above_hull_meV_per_atom": 35, "magnetic_order": "none"}, "notes_on_the_results": {"notes": ["Relaxing moves the nearest atoms: 1 Cu by 0.01 Å inwards; 12 Zn by 0.04 Å outwards on average; 1 Ca by 0.07 Å inwards.", "A learned potential (PET-OMat) gave DFT its first guess, and found no other low minimum by pushing the atoms around this vacancy."]}, "run_times": {"this_property": ["The learned potential PET-OMat, relaxations of a supercell with a vacancy (75 atoms, 1 defect position): 28 s on 16 vCPUs (Intel Xeon).", "r²SCAN relaxation in a fixed cell, 2 runs (3×3×3 k-mesh, 4 steps): 37 s (75 atoms) and 2.3 min (76 atoms) on 16 vCPUs.", "r²SCAN single point, 5 runs: from 38 s (75 atoms, 3×3×3 k-mesh) to 2.0 min (75 atoms, 3×3×3 k-mesh, spin-polarised) on 16 vCPUs, summing to 7.2 min.", "r²SCAN single point (19 atoms, 108 k-points): 20 s on 4 vCPUs (Intel Xeon).", "Together these used 2.8 vCPU-hours.", "Its runs, timed or not, include those on the perfect crystal, but not any shared ones behind its element's energy."]}}